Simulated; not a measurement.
{"formula": "Sc4Co2RhGa", "space_group": "R-3m", "property": "electric field gradients and quadrupole couplings", "method": {"name": "r²SCAN", "program": "dft", "known_error": "In our tests on 74 crystals, none a known magnet or with a U, 83 quadrupole couplings lay typically 10% from the measured ones, but small ones can be far off, and in four salts with nearly degenerate d orbitals Fe's Mössbauer splittings were mostly 1.6 to 3 times too large."}, "notes": ["The gradients are for atoms at rest. Vzz is the tensor's principal value of largest size. A coupling is the size of eQVzz/h, for the isotope's tabulated quadrupole moment Q (Stone, IAEA, INDC(NDS)-0833, 2021). A site's number counts its element's sites in the structure's order.", "The gradients are those of the magnetic state, whose order, uneven filling of the orbitals or slight distortion can give a site a gradient or an asymmetry that the structure's symmetry forbids. Where it makes a site's atoms differ, the largest is given. An NQR line leaves out the hyperfine field of that order, which would split it.", "The remaining notes are on the crystal's structure and ground state.", "r²SCAN puts the magnetic metals Cr, Fe and Co too low in energy beside many of their compounds, so one that has been made can seem unstable, most of all where that element is among its competing phases.", "r²SCAN can give a metal moments that are too large, or that the real one lacks, and can choose the wrong order."], "caution": "Some of these results are doubtful; see the notes after them.", "values": {"sites": {"Sc1": {"Vzz_1e21_V_per_m2": -0.94, "asymmetry": 0.0, "isotope": "45Sc", "quadrupole_coupling_size_MHz": 4.98, "highest_NQR_line_MHz": 1.07}, "Sc2": {"Vzz_1e21_V_per_m2": 0.65, "asymmetry": 0.0, "isotope": "45Sc", "quadrupole_coupling_size_MHz": 3.47, "highest_NQR_line_MHz": 0.743}, "Co": {"Vzz_1e21_V_per_m2": -0.69, "asymmetry": 0.0, "isotope": "59Co", "quadrupole_coupling_size_MHz": 6.98, "highest_NQR_line_MHz": 1.5}, "Rh": {"Vzz_1e21_V_per_m2": 1.64, "asymmetry": 0.0}, "Ga": {"Vzz_1e21_V_per_m2": -2.62, "asymmetry": 0.0, "Vzz_axis": "along c (towards a neighbouring Sc)", "isotope": "69Ga", "quadrupole_coupling_size_MHz": 10.8, "highest_NQR_line_MHz": 5.42}}}, "structure": {"cell": {"a": 4.562, "c": 22.425}, "sites": [["Sc", "6c", 0, 0, 0.1215], ["Sc", "6c", 0, 0, 0.3725], ["Co", "6c", 0, 0, 0.2481], ["Rh", "3a", 0, 0, 0], ["Ga", "3b", 0, 0, 0.5]], "relaxed_in": "r²SCAN", "starting_structure": "a calculated one from the Alexandria database"}, "ground_state": {"method": "r²SCAN", "program": "dft", "energy_above_hull_meV_per_atom": 17, "magnetic_order": "antiferromagnetic"}, "notes_on_the_results": {"notes": ["By Löwdin's projections, Ga's p orbital along the axis of Vzz holds 1.05 electrons, and the two across it 0.99 each on average. These counts move charge from anions to cations, so they compare only between sites with like neighbours, and to about 0.03 electron. In our tests an imbalance of under 0.2 electron followed the gradient poorly.", "At Sc1, Sc2, Co and Rh, a coarser mesh of k-points may change the gradient by up to a quarter, or by 0.04 × 10²¹ V/m² where it is small."]}, "run_times": {"this_property": ["r²SCAN single point with electric field gradients, 2 runs (16 atoms, spin-polarised): 36 s (432 k-points) and 60 s (784 k-points) on 16 vCPUs (AMD EPYC).", "r²SCAN single point (16 atoms, 432 k-points, spin-polarised): 64 s on 16 vCPUs (AMD EPYC).", "Together these used 43 vCPU-minutes."]}}